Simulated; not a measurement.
{"formula": "HgGaCl3", "space_group": "P2_1", "property": "spin–orbit splittings at the band edges", "method": {"name": "r²SCAN with spin–orbit coupling", "program": "dft", "known_error": "In our tests on 11 semiconductors with no atom heavier than tellurium, r²SCAN's split-off energies were typically 5% under the measured ones (in Carrier and Wei, arXiv:cond-mat/0403409), while its gaps are usually too narrow, and its spin splittings have had only one test against measurement (Sakano et al., arXiv:1205.3005)."}, "notes": ["The bands, and so the gap, were made self-consistent with spin–orbit coupling, with no atom moved.", "Coordinates of k are in the reciprocal axes of the conventional cell.", "The remaining notes are on the crystal's structure and ground state.", "The gap of a halide in r²SCAN+rVV10 is typically 25 to 35% too narrow, by our tests."], "caution": "The crystal's structure or ground state is in some doubt; see the notes after the results.", "values": {"r²SCAN_gap_without_the_coupling_eV": 3.13, "r²SCAN_gap_with_the_coupling_eV": 3.11, "valence_top_at": "near k = (0.5, 0, −0.29)", "conduction_bottom_at": "zone-boundary point k = (0.5, 0, 0)", "valence_spin_splitting_meV": 9, "conduction_spin_splitting_meV": 0, "conduction_spin_splitting_coefficient_α_eV_Å": 0.07}, "structure": {"cell": {"a": 6.122, "b": 5.887, "c": 7.046, "beta": 95.16}, "sites": [["Hg", "2a", 0.2472, 0, 0.2765], ["Ga", "2a", 0.1359, 0.3709, 0.7842], ["Cl", "2a", 0.1565, 0.0057, 0.7303], ["Cl", "2a", 0.3299, 0.4502, 0.051], ["Cl", "2a", 0.3537, 0.5142, 0.5655]], "relaxed_in": "r²SCAN+rVV10", "starting_structure": "a calculated one from the Alexandria database"}, "ground_state": {"method": "r²SCAN+rVV10", "program": "dft", "energy_above_hull_meV_per_atom": 7, "magnetic_order": "none"}, "notes_on_the_results": {"notes": ["Without the coupling, neither edge is a threefold level that lies clear of the other bands, so no split-off energy is given.", "Spins at the valence edge: the band's two branches lie 8.6 meV apart. The edge lies 0.187 Å⁻¹ from the zone-boundary point k = (0.5, 0, −0.5), where time reversal makes them meet, and 29 meV higher than the band there. That is more than the splitting, so the edge has been moved by something else, and no linear coefficient describes it. Close to that point the band's branches part by 2αk, with α of 0.11 eV Å roughly along [1 0 1], under 0.05 along [0 1 0], and next to nothing at right angles to both, which doesn't count as the edge's.", "Spins at the conduction edge: the band's two branches lie within 1 meV of each other. Near the zone-boundary point k = (0.5, 0, 0) they part by 2αk, with a linear coefficient α of 0.07 eV Å roughly along [3 0 −1], under 0.05 along [1 0 3], and next to nothing at right angles to both. The spins turn the opposite way to k as k goes round the point, in Dresselhaus's pattern. Their component along any one axis makes up at most 82% of their squared length, with each direction of k weighted by its splitting squared. Rashba's pattern makes up 12% of the spins' squared length, with the same weights.", "The remaining notes are on the crystal's structure and ground state.", "The crystal's relaxation moved far from the starting structure."]}, "run_times": {"this_property": ["r²SCAN single point, 2 runs (10 atoms): 11 s (36 k-points) and 37 s (160 k-points) on 4 vCPUs (Intel Xeon).", "r²SCAN single point with band energies (10 atoms, 36 k-points, bands at 104 k-points): 15 s on 16 vCPUs (Intel Xeon).", "r²SCAN single point with band energies, 2 runs (10 atoms, 36 k-points): 21 s (bands at 31 k-points) and 31 s (bands at 15 k-points) on 4 vCPUs (Intel Xeon).", "r²SCAN+SOC single point with band energies (10 atoms, 36 k-points, with a search for the band edges over many further k-points): 25 s on 16 vCPUs (AMD EPYC).", "Together these used 17 vCPU-minutes."]}}